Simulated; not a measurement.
{"formula": "BaSrSnGe", "space_group": "Amm2", "property": "relaxed structure and formation energy", "method": {"name": "r²SCAN", "program": "dft", "known_error": "On alloys and other crystals with few anions or none in our tests, it missed measured formation enthalpies by 0.05 eV per atom and volumes by 1.5% on average. Its competing phases and elements may have used any of our builds. Put on one zero, their energies agreed within 0.13 meV per atom in nine of ten, but about one magnetic run in fifty ended in another state."}, "notes": ["A learned potential took the relaxation's first steps, and DFT finished it. No distortion of lower symmetry was looked for, except any that an order of spins or orbitals brings, so the crystal may be unstable against one.", "The values with spin–orbit coupling rest on a further run, with no atom moved. All the others leave it out.", "The hull is built from a list of measured and predicted phases of these elements, in the same method. Most of those were relaxed by a learned potential and then loosely by DFT, which in a few left the potential's cell as it was.", "The states at the Fermi level are averaged over about 0.1 eV.", "Our list of phases has no other structure of this formula, so none was compared.", "r²SCAN puts grey tin, the reference for Sn, about 0.1 eV per atom too far below white tin, the metal (against the real difference in Mehl et al., arXiv:2010.07168). So a metal's formation energy can be about 0.1 eV too high for each Sn atom, as our fit to measured intermetallics also finds, with a wide scatter. That changes its energy above the hull only where elemental Sn is a competing phase."], "structure": {"cell": {"a": 4.424, "b": 5.095, "c": 12.191}, "sites": [["Ba", "2a", 0, 0, 0], ["Sr", "2b", 0.5, 0, 0.2706], ["Sn", "2a", 0, 0, 0.7088], ["Ge", "2b", 0.5, 0, 0.5667]], "relaxed_in": "r²SCAN", "before_relaxation": {"source": "a calculated one from the Alexandria database", "space_group": "Amm2", "cell": {"a": 4.457, "b": 5.097, "c": 12.274}, "sites": [["Ba", "2a", 0, 0, 0], ["Sr", "2b", 0.5, 0, 0.272], ["Sn", "2a", 0, 0, 0.7096], ["Ge", "2b", 0.5, 0, 0.5667]]}}, "values": {"formation_energy_eV_per_atom": -0.748, "energy_above_hull_meV_per_atom": 36, "cohesive_energy_eV_per_atom": 3.49, "band_gap_eV": 0.0, "states_at_fermi_level_per_eV_per_atom": 0.29, "unenhanced_sommerfeld_coefficient_mJ_per_K2_per_mol_of_atoms": 0.68, "density_g_per_cm3": 5.03, "volume_Å3_per_atom": 34.34, "magnetic_order": "none", "formation_energy_with_spin_orbit_eV_per_atom": -0.749, "band_gap_with_spin_orbit_eV": 0.0, "states_at_fermi_level_with_spin_orbit_per_eV_per_atom": 0.29, "dimensions_of_bonding": 3, "is_polar": true, "nearest_neighbours_Å": {"Sn–Ge": 2.81, "Sr–Sn": 3.46, "Ba–Ge": 3.47}, "neighbours": {"Ba": "4 Ge at 3.47 Å, 3 Sn (1 at 3.55 and 2 at 3.60 Å) and 6 Sr (2 at 3.97 and 4 at 4.38 Å)", "Sr": "4 Sn at 3.46 Å, 3 Ge (2 at 3.56 and 1 at 3.61 Å) and 6 Ba (2 at 3.97 and 4 at 4.38 Å)", "Sn": "2 Ge at 2.81 Å (104° apart), 4 Sr at 3.46 Å and 3 Ba (1 at 3.55 and 2 at 3.60 Å)", "Ge": "2 Sn at 2.81 Å (104° apart), 4 Ba at 3.47 Å and 3 Sr (2 at 3.56 and 1 at 3.61 Å)"}, "lowest_mixture_of_other_formulas": [{"formula": "BaSn", "space_group": "Cmcm", "share_of_atoms": 0.5, "formation_energy_eV_per_atom": -0.846, "structure_is_from": "the Materials Project"}, {"formula": "SrGe", "space_group": "Cmcm", "share_of_atoms": 0.5, "formation_energy_eV_per_atom": -0.721, "structure_is_from": "the Materials Project"}], "energy_above_that_mixture_meV_per_atom": 36}, "notes_on_the_results": {"notes": ["The formation energy is relative to bcc Ba, fcc Sr (ferromagnetic in r²SCAN, unlike the real metal; the moments lower that metal by about 8 meV per Sr atom), grey Sn and diamond Ge.", "No moments survive from a start with parallel spins.", "Its electrons could fill whole bands, but these overlap the next by at least 0.70 eV."]}, "run_times": {"relaxation_and_ground_state": ["The learned potential PET-MAD, first guess at the structure, which DFT may not use (4 atoms): 16 s on 4 vCPUs (AMD EPYC).", "r²SCAN single point, 3 runs (4 atoms): from 8 s (216 k-points, light settings) to 12 s (216 k-points, spin-polarised, light settings) on 4 vCPUs (AMD EPYC), summing to 30 s.", "r²SCAN relaxation (4 atoms, 270 k-points, 6 steps): 17 s on 4 vCPUs (AMD EPYC).", "r²SCAN relaxation (4 atoms, 1,600 k-points, 6 steps): 26 s on 16 vCPUs (AMD EPYC).", "r²SCAN single point with band energies (4 atoms, 336 k-points, bands at 268 k-points): 20 s on 4 vCPUs (AMD EPYC).", "r²SCAN single point with density of states (4 atoms, 1,404 k-points): 14 s on 16 vCPUs (AMD EPYC).", "r²SCAN+SOC single point with density of states (4 atoms, 1,404 k-points): 34 s on 16 vCPUs (AMD EPYC).", "Together these used 25 vCPU-minutes."]}}